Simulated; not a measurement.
{"formula": "CaHfSb2", "space_group": "R3m", "property": "plasma frequency and Fermi velocity", "method": {"name": "r²SCAN+rVV10", "program": "The DFT code and BoltzTraP2 26.3.1", "known_error": "In our tests on 28 metals, its plasma frequencies missed the measured ones by 13% in the median and were mostly too high, most of all in the magnets Fe and FeSn, at 1.7 and 2.6 times the measured."}, "notes": ["BoltzTraP2 interpolated the bands from 512 irreducible k-points. The sums over the Fermi surface are at 300 K, without spin–orbit coupling. The plasma frequency is Drude's, unscreened. All electrons are taken to have one mean free path λ, which isn't calculated. Correlations that make electrons heavier are left out."], "values": {"plasma_frequency_eV": 2.78, "rms_fermi_velocity_1e5_m_per_s": 6.11, "resistivity_times_mean_free_path_1e-16_ohm_m2": 40.2, "lowest_plasma_frequency_eV": 2.59, "highest_plasma_frequency_eV": 2.88, "resistivity_times_mean_free_path_along_best_axis_1e-16_ohm_m2": 37.3, "resistivity_times_mean_free_path_along_worst_axis_1e-16_ohm_m2": 47.4}, "structure": {"cell": {"a": 4.177, "c": 22.249}, "sites": [["Ca", "3a", 0, 0, 0], ["Hf", "3a", 0, 0, 0.1698], ["Sb", "3a", 0, 0, 0.5755], ["Sb", "3a", 0, 0, 0.7613]], "relaxed_in": "r²SCAN+rVV10", "starting_structure": "a calculated one from the Alexandria database"}, "ground_state": {"method": "r²SCAN+rVV10", "program": "dft", "energy_above_hull_meV_per_atom": 60, "magnetic_order": "none"}, "notes_on_the_results": {"notes": ["The plasma frequency is 2.88 eV in the ab plane and 2.59 along c, with a root mean square of 2.78. On their own k-mesh, these sums have 0.22 states per eV and atom at the Fermi level.", "The resistivity times λ is 37.3 × 10⁻¹⁶ Ω m² in the ab plane and 47.4 along c, with a harmonic mean of 40.2.", "The remaining notes are on the crystal's structure and ground state.", "The crystal lies 60 meV per atom above another structure of this formula, one from Alexandria in space group R-3m."]}, "run_times": {"this_property": ["r²SCAN+rVV10 single point with band energies, 2 runs (4 atoms, 400 k-points): 26 s (bands at 98 k-points) and 40 s (bands at 213 k-points) on 4 vCPUs (Intel Xeon).", "r²SCAN+rVV10 single point with band energies, 3 runs (4 atoms, 400 k-points): from 14 s (bands at 512 k-points) to 23 s (bands at 320 k-points) on 16 vCPUs (Intel Xeon), summing to 54 s.", "BoltzTraP2, band interpolation and Boltzmann transport, 3 runs (4 atoms, 4 bands): from 6 s (98 irreducible k-points) to 7 s (512 irreducible k-points) on 4 vCPUs, summing to 19 s.", "Together these used 20 vCPU-minutes."]}}